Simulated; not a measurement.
{"formula": "Cs3Zr2I9", "space_group": "P6_3/mmc", "property": "band gap under pressure", "method": {"name": "r²SCAN+rVV10, from cells of slightly less and more volume with the shape and atoms relaxed, at 0 K", "program": "dft", "known_error": "In our tests of r²SCAN on nine mostly stiff crystals without moments, the gap's dE/d ln V was on average 1.0 eV from the measured one and its dE/dP 7 meV per GPa, though a soft crystal's error per GPa can be many times that."}, "notes": ["The slopes leave out spin–orbit coupling, which can change them."], "caution": "Some of these results are doubtful; see the notes after them.", "structure": {"cell": {"a": 8.29, "c": 19.889}, "sites": [["Cs", "2b", 0, 0, 0.25], ["Cs", "4f", "1/3", "2/3", 0.0703], ["Zr", "4f", "1/3", "2/3", 0.6706], ["I", "6h", 0.4937, 0.9874, 0.25], ["I", "12k", 0.1677, 0.3354, 0.5884]], "relaxed_in": "r²SCAN+rVV10", "starting_structure": "a measured one from the Crystallography Open Database"}, "values": {"gap_slope_with_pressure_meV_per_GPa": -78.1, "gap_slope_with_log_volume_eV": 1.1, "least_direct_gap_slope_with_log_volume_eV": 0.4, "hydrostatic_bulk_modulus_GPa": 14.1}, "ground_state": {"method": "r²SCAN+rVV10", "program": "dft", "energy_above_hull_meV_per_atom": 0, "band_gap_eV": 0.57, "band_gap_with_spin_orbit_eV": 0.53, "magnetic_order": "none"}, "notes_on_the_results": {"notes": ["With 2% less and more volume (steps of 0.02 in ln V), and the shape and atoms relaxed, the pressure changes by +0.30 and −0.26 GPa, which is a bulk modulus of 14.1 GPa. Each 1% of volume changes a by 0.33% and c by 0.35%.", "The r²SCAN+rVV10 gap changes by −23 meV when squeezed and by +22 meV when stretched, so dE/d ln V is 1.10 eV and dE/dP is −78.1 meV per GPa.", "The least direct gap changes by −8 meV when squeezed and by +8 meV when stretched, so its dE/d ln V is 0.40 eV and its dE/dP is −28.6 meV per GPa.", "A slope of under 1 eV in the volume is within the method's error, so even its sign is unsure.", "The remaining notes are on the crystal's structure and ground state.", "At its size, the gap in r²SCAN+rVV10 is typically 20 to 40% too narrow, by our tests, and can be under half the real one."]}, "run_times": {"this_property": ["r²SCAN+rVV10 relaxation in a fixed cell, 5 runs (28 atoms, 50 k-points): from 14 s (1 step) to 34 s (5 steps) on 16 vCPUs (AMD EPYC), summing to 2.1 min.", "r²SCAN+rVV10 single point with band energies, 3 runs (28 atoms, 32 k-points, bands at 15 k-points): 13 to 28 s each on 16 vCPUs, summing to 61 s.", "Together these used 50 vCPU-minutes."]}}